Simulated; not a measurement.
{"formula": "PbZr2O2", "space_group": "I4/mmm", "property": "relaxed structure and formation energy", "method": {"name": "r²SCAN", "program": "our DFT code", "known_error": "On oxides and halides in our tests, it missed measured formation enthalpies by 0.07 eV per atom and volumes by 1% on average. Its competing phases and elements may have used one too. Put on one zero, their energies agreed within 0.13 meV per atom in nine of ten, but about one magnetic run in fifty ended in another state."}, "notes": ["A learned potential took the relaxation's first steps, and DFT finished it. No distortion of lower symmetry was looked for, except any that an order of spins or orbitals brings, so the crystal may be unstable against one.", "The values with spin–orbit coupling rest on a further run, with no atom moved. All the others leave it out. In our tests on six compounds, our DFT code and VASP differed by 0.01 eV per atom on average in the coupling's effect on the formation energy.", "The hull is built from a list of measured and predicted phases of these elements, in the same method. Most of those were relaxed by a learned potential and then loosely by DFT, which in a few left the potential's cell as it was.", "In our tests the cohesive energies of 22 transition metals missed by 0.4 eV per atom on average, and a compound carries its elements' errors in proportion.", "Without spin–orbit coupling, which lowers free atoms of Tl, Pb, Bi and Po, the cohesive energy is too high.", "The states at the Fermi level are averaged over about 0.1 eV.", "The formation energy is relative to fcc Pb, ω-Zr (lower in r²SCAN than its usual form) and O₂ molecules.", "Our list of phases has no other structure of this formula, so none was compared."], "values": {"formation_energy_eV_per_atom": -2.277, "energy_above_hull_meV_per_atom": 106, "cohesive_energy_eV_per_atom": 6.25, "band_gap_eV": 0.0, "states_at_fermi_level_per_eV_per_atom": 0.48, "unenhanced_sommerfeld_coefficient_mJ_per_K2_per_mol_of_atoms": 1.12, "density_g_per_cm3": 8.58, "volume_Å3_per_atom": 16.31, "magnetic_order": "none", "formation_energy_with_spin_orbit_eV_per_atom": -2.29, "band_gap_with_spin_orbit_eV": 0.0, "states_at_fermi_level_with_spin_orbit_per_eV_per_atom": 0.49, "dimensions_of_bonding": 3, "is_polar": false, "nearest_neighbours_Å": {"Zr–O": 2.17, "Pb–Zr": 3.2}, "neighbours": {"Pb": "8 Zr at 3.20 Å and 4 Pb at 3.69 Å", "Zr": "4 O at 2.17 Å, 4 Pb at 3.20 Å and 9 Zr (4 at 3.48 and 5 at 3.69 Å)", "O": "4 Zr at 2.17 Å"}, "lowest_mixture_of_other_formulas": [{"formula": "ZrO2", "space_group": "P2_1/c", "share_of_atoms": 0.6, "formation_energy_eV_per_atom": -3.742, "structure_is_from": "the Materials Project"}, {"formula": "Zr5Pb4", "space_group": "P6_3/mcm", "share_of_atoms": 0.36, "formation_energy_eV_per_atom": -0.385, "structure_is_by_analogy": true}, {"formula": "Pb", "share_of_atoms": 0.04}], "energy_above_that_mixture_meV_per_atom": 106}, "structure": {"cell": {"a": 3.691, "c": 11.971}, "sites": [["Pb", "2a", 0, 0, 0], ["Zr", "4e", 0, 0, 0.3458], ["O", "4d", 0, 0.5, 0.25]], "relaxed_in": "r²SCAN", "before_relaxation": {"source": "a calculated one from the Alexandria database", "space_group": "I4/mmm", "cell": {"a": 3.726, "c": 12.084}, "sites": [["Pb", "2a", 0, 0, 0], ["Zr", "4e", 0, 0, 0.3461], ["O", "4d", 0, 0.5, 0.25]]}}, "notes_on_the_results": {"notes": ["No lower state came from starting with parallel or opposed spins. The first, coarse run had moments, which died in the relaxation."]}, "run_times": {"relaxation_and_ground_state": ["The learned potential PET-MAD, first guess at the structure, which DFT may not use (5 atoms): 13 s on 4 vCPUs (Intel Xeon).", "Our DFT code, r²SCAN single point, 12 runs: from 3 s (5 atoms, 392 k-points, light settings) to 13 s (5 atoms, 400 k-points, spin-polarised, light settings) on 4 vCPUs, summing to 88 s.", "Our DFT code, r²SCAN relaxation, 2 runs (5 atoms, 512 k-points, spin-polarised, 6 steps): 15 s each on 4 vCPUs.", "Our DFT code, r²SCAN single point with band energies (5 atoms, 512 k-points, bands at 256 k-points): 9 s on 4 vCPUs (Intel Xeon 6975P-C).", "Our DFT code, r²SCAN single point with density of states (5 atoms, 243 k-points, 1,944-point k-mesh for the density of states): 5 s on 4 vCPUs (AMD EPYC 9R45).", "Our DFT code, r²SCAN+SOC single point with density of states (5 atoms, 243 k-points, 1,944-point k-mesh for the density of states): 30 s on 4 vCPUs (Intel Xeon Platinum 8488C).", "Together these used 12 vCPU-minutes."]}}